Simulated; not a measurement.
{"formula": "CdZn3S4", "space_group": "P-43m", "property": "thermal expansion", "method": {"name": "the quasi-harmonic approximation to first order (Grüneisen's relation), by finite displacements in r²SCAN", "program": "The DFT code for the forces and stresses, with our own scripts for the phonons and their sums", "known_error": "In our test of r²SCAN on 31 insulators without moments, mostly simple and all bonded in three dimensions, the mean coefficient near 300 K was typically 9% from the measured one, and nine in ten were within 20%."}, "notes": ["The phonons are frozen waves at 5 special wavevectors, in supercells of up to 32 atoms, with the crystal pulled and pushed by up to 0.8%.", "The modes and the stiffness are kept as at 0 K, so above 300 K a real crystal's coefficient usually rises further than these do.", "The full quasi-harmonic approximation, which lets the crystal soften as it swells and here, as a simplification, takes each frequency as a straight line in the strain, tends to overshoot in insulators.", "The listed modes are at the volume of 0 K, and their Grüneisen parameters are for pressure from all sides. A single mode's is less sure than a group's, above all at a low frequency.", "Left out are defects, melting and other changes of phase, and any anharmonicity beyond the modes' shift with strain.", "A mean coefficient is over the directions, and at one temperature unless a range is named. The bulk moduli are Reuss's bound. Those at 0 and 300 K are the static lattice's at those temperatures' volumes, so they have only the softening that comes from swelling. The modes are grouped by frequency, and their Grüneisen parameters are weighted by heat capacity. Those, the thermal pressures and any compliances are at the volume of 0 K with zero-point motion, and the mean coefficient is the thermal pressure over three times the modulus there.", "Wavevectors q are in the reciprocal axes of the conventional cell.", "The remaining notes are on the crystal's structure and ground state.", "The gap in r²SCAN is typically 20 to 30% too narrow, by our tests."], "values": {"mean_linear_expansion_at_300_K_1e-6_per_K": 6.9, "mean_linear_expansion_by_temperature_1e-6_per_K": {"100 K": 2.2, "200 K": 5.7, "300 K": 6.9, "400 K": 7.3, "500 K": 7.6, "700 K": 7.8, "1000 K": 7.9, "1300 K": 8.0}, "mean_linear_expansion_from_300_to_1000_K_1e-6_per_K": 7.7, "fully_quasi_harmonic_expansion_at_300_K_1e-6_per_K": 7.1, "mean_gruneisen_parameter_at_300_K": 0.83, "mean_frequency_by_half_of_the_modes_cm-1": {"lower": 106, "upper": 296}, "gruneisen_parameter_by_half_of_the_modes": {"lower": 0.1, "upper": 1.6}, "part_of_mean_expansion_by_half_of_the_modes_1e-6_per_K": {"lower": 0.7, "upper": 6.2}, "thermal_pressure_at_300_K_MPa_per_K": 1.5, "zero_point_swelling_percent_of_volume": 0.5, "volume_at_300_K_Å3_per_atom": 21.1, "density_at_300_K_g_per_cm3": 4.3, "static_bulk_modulus_GPa": 73, "bulk_modulus_at_0_K_GPa": 72, "bulk_modulus_at_300_K_GPa": 71, "heat_capacity_at_constant_pressure_at_300_K_J_per_K_mol_atoms": 22.8, "specific_heat_at_300_K_J_per_g_K": 0.418, "calculated_wavevectors": [{"at": "q = (1/4, 0, 0)", "percent_of_zone": 12.5, "modes_as_cm-1_and_gruneisen_parameter": [[42, -0.4], [42, -0.4], [67, 0.9], [76, -0.6], [76, -0.6], [81, 0.0], [96, -0.2], [98, -0.2], [98, -0.2], [178, 1.14], [187, 1.15], [187, 1.15], [263, 1.81], [263, 1.81], [284, 1.86], [284, 1.86], [289, 1.67], [297, 1.37], [302, 1.66], [302, 1.66], [310, 1.49], [315, 1.32], [325, 1.24], [327, 1.23]]}, {"at": "q = (1/4, 1/4, 0)", "percent_of_zone": 25.0, "modes_as_cm-1_and_gruneisen_parameter": [[40, -0.8], [57, -0.1], [75, -0.7], [78, 0.0], [83, -0.3], [91, -0.3], [99, -0.2], [102, 0.6], [111, 0.5], [170, 1.13], [177, 1.17], [182, 1.17], [261, 1.86], [269, 1.8], [281, 1.85], [284, 1.84], [289, 1.7], [293, 1.54], [299, 1.59], [299, 1.35], [315, 1.43], [317, 1.53], [325, 1.2], [327, 1.3]]}, {"at": "q = (1/2, 1/4, 0)", "percent_of_zone": 25.0, "modes_as_cm-1_and_gruneisen_parameter": [[62, -0.4], [62, -0.7], [79, 0.2], [81, 0.0], [84, -0.3], [90, -0.1], [105, 0.1], [110, 0.3], [139, 1.1], [145, 1.1], [171, 1.19], [174, 1.22], [267, 1.96], [274, 1.81], [280, 1.72], [280, 1.82], [285, 1.62], [292, 1.63], [297, 1.39], [299, 1.5], [315, 1.51], [321, 1.39], [324, 1.32], [328, 1.31]]}, {"at": "q = (1/2, 1/4, 1/4)", "percent_of_zone": 25.0, "modes_as_cm-1_and_gruneisen_parameter": [[57, -1.1], [64, -0.5], [72, -0.6], [74, 0.1], [81, -0.2], [84, -0.5], [93, -0.1], [105, 0.2], [153, 1.0], [156, 1.0], [168, 1.1], [179, 1.18], [271, 1.97], [271, 1.89], [274, 1.77], [280, 1.69], [282, 1.76], [285, 1.57], [292, 1.6], [296, 1.53], [319, 1.5], [320, 1.39], [324, 1.29], [329, 1.3]]}, {"at": "q = (1/2, 1/2, 1/4)", "percent_of_zone": 12.5, "modes_as_cm-1_and_gruneisen_parameter": [[58, -0.9], [58, -0.9], [71, -0.1], [71, -1.0], [73, -0.9], [86, -0.2], [86, -0.2], [88, 0.0], [166, 0.9], [166, 0.9], [166, 1.0], [183, 1.15], [265, 2.02], [271, 1.82], [271, 1.82], [280, 1.58], [282, 2.0], [283, 1.59], [283, 1.59], [290, 1.75], [320, 1.39], [320, 1.39], [324, 1.37], [329, 1.29]]}]}, "structure": {"cell": {"a": 5.511}, "sites": [["Cd", "1a", 0, 0, 0], ["Zn", "3c", 0, 0.5, 0.5], ["S", "4e", 0.2625, 0.2625, 0.2625]], "relaxed_in": "r²SCAN", "starting_structure": "a calculated one from the Materials Project"}, "ground_state": {"method": "r²SCAN", "program": "dft", "energy_above_hull_meV_per_atom": 18, "magnetic_order": "none"}, "notes_on_the_results": {"notes": ["As a check, a set that samples the zone more coarsely (2 special wavevectors, in supercells of up to 32 atoms) gives a mean coefficient of 6.8 × 10⁻⁶/K and a mean Grüneisen parameter of 0.82, both at 300 K. Both sets were chosen by the learned potentials PET-OMAD and PET-MAD, which give 5.9 and 6.5 × 10⁻⁶/K for the mean coefficient at 300 K, on structures that the potentials relaxed and DFT didn't.", "In the coarser set of wavevectors, the Grüneisen parameters of the groups of modes differ by up to 0.01, and their mean frequencies by up to 1%.", "Modes with a negative Grüneisen parameter cancel 13% of what the rest adds to the mean coefficient. In the coarser set that share is 13%.", "In DFT the crystal has no imaginary mode at the wavevectors that were calculated for these numbers, near the volume that zero-point motion gives it. It is stable throughout the zone in the learned potentials PET-OMAD, PET-MAD and PET-OMat, on structures that the potentials relaxed and DFT didn't.", "A separate calculation of its harmonic spectrum, by frozen waves, found no imaginary mode at its own wavevectors."]}, "run_times": {"this_property": ["The learned potential PET-OMAD, relaxation, and quasi-harmonic phonons in supercells (8-atom unit cell): 56 s on 4 vCPUs (AMD EPYC).", "The learned potential PET-MAD, relaxation, and quasi-harmonic phonons in supercells (8-atom unit cell): 95 s on 4 vCPUs (AMD EPYC).", "The learned potential PET-OMat, relaxation, and quasi-harmonic phonons in supercells (8-atom unit cell): 68 s on 4 vCPUs (AMD EPYC).", "r²SCAN single point (8 atoms, 128 k-points): 9 s on 4 vCPUs (AMD EPYC).", "r²SCAN single point, 7 runs (8 atoms, 128 k-points): 6 to 7 s each on 4 vCPUs, summing to 47 s.", "r²SCAN single point, 56 runs (32 atoms): from 17 s (32 k-points) to 37 s (48 k-points) on 16 vCPUs, summing to 24 min.", "Together these used 6.6 vCPU-hours."]}}